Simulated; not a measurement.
{"formula": "LiPdPt6", "space_group": "Fm-3m", "property": "Bader charges", "method": {"name": "r²SCAN, with Bader's analysis of the density", "program": "our DFT code", "known_error": "In our tests on over 100 crystals, our DFT code's and VASP's mean charges of an element differed by 0.01 e in the median, and by about 0.3 e at most, in perchlorates, where our DFT code's match a calculation with all the electrons."}, "notes": ["A Bader charge is not an oxidation state: in a salt it's usually smaller, and in an alloy it also counts how the atoms share the space.", "Our own script averages the atoms' charges, and gives any maximum of the density on a bond between two like atoms of a non-metal or metalloid to those atoms.", "Electrons between the atoms, as in an electride, count as an atom's unless the density has a maximum there.", "The values leave out spin–orbit coupling."], "structure": {"cell": {"a": 7.782}, "sites": [["Li", "4a", 0, 0, 0], ["Pd", "4b", 0.5, 0.5, 0.5], ["Pt", "24d", 0, 0.25, 0.25]], "relaxed_in": "r²SCAN", "starting_structure": "a calculated one from the Open Quantum Materials Database"}, "values": {"mean_charges_e": {"Li": 0.87, "Pd": 0.18, "Pt": -0.18}, "mean_basin_volumes_Å3": {"Li": 3.0, "Pd": 13.1, "Pt": 16.9}}, "ground_state": {"method": "r²SCAN", "program": "our DFT code", "energy_above_hull_meV_per_atom": 0, "magnetic_order": "none"}, "run_times": {"this_property": ["Our DFT code, r²SCAN single point with Bader charges (8 atoms, 9×9×9 k-mesh): 17 s on 4 vCPUs (Intel Xeon)."]}}